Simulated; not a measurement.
{"material": "Nb(110) on OsO₂(101) (rutile structure)", "family": "metal films on ceramics with which they would react", "design": {"metal": "Nb(110)", "substrate": "OsO2(101)"}, "interface": "Nb(110) on OsO₂(101) (rutile structure)", "metal_structure": "bcc", "model": "A clean film on a clean face, at 0 K. It is strained to a common cell with at least six of its atoms to a layer, and never to a smaller one or a multiple of that, even where the two lattices match, so it usually meets the face at many different sites. The work of adhesion is the work to part them, or twice the metal's surface energy if that is less. The contact angle follows from it by the Young–Dupré equation.", "method": "r²SCAN+rVV10 with PAW at 450 eV, in the DFT code. The learned potential PET-MAD searched for the face's reconstruction and the film's placing, and DFT relaxed the lowest that it found, with the ceramic's lower half held and the film's outer layers rigid. There is no dipole correction. Each material's crystal and surface energy, and an insulator's band edges, were calculated once beforehand, and aren't among this design's timed runs.", "check_against_measurements": {"summary": "This method failed its check. On 45 pairs that would react, changes in the work of adhesion were 1.3 J/m² from those of liquid drops, mostly read at second hand, where 0.45 was allowed and predicting none gives 0.94. Under half of the large changes had the right sign. The drops' works were divided by 0.78, for temperature. A real drop lies on the products of its reaction, while this film lies on the unreacted crystal. The angle was not scored, and the height and any barrier are unchecked.", "properties": {}}, "known_limit": "There is no Hubbard U, and no spin unless the metal is a magnet, so the oxide's metal ions at the cut face may be poorly described.", "caution": "Some of these results are doubtful; see the notes after them.", "work_of_adhesion_J_per_m2": 4.53, "work_to_part_J_per_m2": 4.53, "work_to_part_before_sides_relax_J_per_m2": 6.36, "work_to_part_by_PET_MAD_J_per_m2": 4.09, "given_back_as_sides_relax_J_per_m2": {"film": 0.17, "ceramic": 1.66}, "contact_angle_degrees": 34, "metal_surface_energy_J_per_m2": 2.48, "ceramic_surface_energy_mean_of_both_faces_J_per_m2": 1.96, "first_layer_above_highest_ceramic_atom_angstrom": 1.41, "first_layer_to_nearest_ceramic_atom": {"Nb–O": {"least_angstrom": 2.06, "mean_angstrom": 2.14, "film_atoms": 10, "film_atoms_near_the_least": 10, "near_means_within_angstrom": 0.35}, "Nb–Os": {"least_angstrom": 2.5, "mean_angstrom": 2.78, "film_atoms": 10, "film_atoms_near_the_least": 6, "near_means_within_angstrom": 0.35}}, "in_the_top_angstrom_of_a_cell_of_the_bare_face": "2 O and 2 Os", "area_angstrom2": 73.2, "film_principal_strains": [-0.0026, -0.0445], "angle_as_laid_between_film_shortest_in_plane_bond_and_face_shortest_repeat_degrees": 36.4, "k_mesh": [6, 2, 1], "crystals": ["OsO₂ is indexed in P42/mnm, with a = 4.453 Å, c = 3.190 Å, as DFT relaxed it. It started from the Crystallography Open Database's entry 9007542, which PET-MAD relaxed first."], "structure_relaxed_by_PET_MAD": {"cell_angstrom": [[0.0, 4.453, 0.0], [-16.434, 0.0, 0.0], [0.0, 0.0, 29.116]], "elements": ["O", "O", "O", "O", "O", "O", "Os", "Os", "Os", "Os", "Os", "Os", "O", "O", "O", "O", "O", "O", "O", "O", "O", "O", "O", "O", "Os", "Os", "Os", "Os", "Os", "Os", "O", "O", "O", "O", "O", "O", "O", "O", "O", "O", "O", "O", "Os", "Os", "Os", "Os", "Os", "Os", "O", "O", "O", "O", "O", "O", "O", "O", "O", "O", "O", "O", "Os", "Os", "Os", "Os", "Os", "Os", "O", "O", "O", "O", "O", "O", "Nb", "Nb", "Nb", "Nb", "Nb", "Nb", "Nb", "Nb", "Nb", "Nb", "Nb", "Nb", "Nb", "Nb", "Nb", "Nb", "Nb", "Nb", "Nb", "Nb", "Nb", "Nb", "Nb", "Nb", "Nb", "Nb", "Nb", "Nb", "Nb", "Nb", "Nb", "Nb", "Nb", "Nb", "Nb", "Nb", "Nb", "Nb", "Nb", "Nb"], "positions_angstrom": [[-4.858, 3.128, 5.5], [-10.336, 3.128, 5.5], [-15.814, 3.128, 5.5], [-2.119, 3.552, 5.5], [-7.597, 3.552, 5.5], [-13.075, 3.552, 5.5], [-3.634, 4.35, 6.219], [-9.112, 4.35, 6.219], [-14.59, 4.35, 6.219], [-0.895, 2.33, 6.219], [-6.373, 2.33, 6.219], [-11.851, 2.33, 6.219], [-2.558, 1.344, 7.008], [-8.036, 1.344, 7.008], [-13.515, 1.344, 7.008], [-5.298, 0.883, 7.008], [-10.776, 0.883, 7.008], [-16.254, 0.883, 7.008], [-1.22, 3.073, 8.004], [-6.698, 3.073, 8.004], [-12.176, 3.073, 8.004], [-3.959, 3.607, 8.004], [-9.437, 3.607, 8.004], [-14.915, 3.607, 8.004], [-0.093, 0.011, 8.779], [-5.571, 0.011, 8.779], [-11.049, 0.011, 8.779], [-2.832, 2.216, 8.779], [-8.31, 2.216, 8.779], [-13.788, 2.216, 8.779], [-4.458, 1.373, 9.588], [-9.936, 1.373, 9.588], [-15.414, 1.373, 9.588], [-1.719, 0.854, 9.588], [-7.197, 0.854, 9.588], [-12.675, 0.854, 9.588], [-3.046, 3.092, 10.56], [-8.52, 3.113, 10.565], [-14.0, 3.091, 10.573], [-0.304, 3.567, 10.564], [-5.783, 3.588, 10.571], [-11.264, 3.588, 10.561], [-1.904, 4.449, 11.38], [-7.376, 4.485, 11.388], [-12.859, 4.465, 11.382], [-4.642, 2.217, 11.379], [-10.12, 2.234, 11.38], [-15.594, 2.198, 11.388], [-0.722, 1.305, 12.154], [-6.217, 1.356, 12.203], [-11.706, 1.353, 12.14], [-3.492, 0.874, 12.135], [-8.939, 0.923, 12.15], [-14.438, 0.871, 12.202], [-4.813, 3.137, 13.114], [-10.321, 3.167, 13.132], [-15.802, 3.074, 13.145], [-2.109, 3.517, 13.132], [-7.582, 3.611, 13.145], [-13.033, 3.542, 13.117], [-3.638, -0.131, 14.079], [-9.115, -0.09, 14.08], [-14.576, -0.239, 14.08], [-0.902, 2.321, 14.08], [-6.355, 2.471, 14.083], [-11.849, 2.361, 14.078], [-2.353, 1.183, 14.682], [-7.965, 1.412, 14.978], [-13.129, 0.951, 14.989], [-4.912, 1.283, 14.993], [-10.566, 1.045, 14.685], [-16.188, 0.823, 14.978], [-6.452, 2.042, 16.556], [-8.014, 4.3, 16.461], [-9.695, 2.228, 16.205], [-11.428, 4.469, 16.239], [-13.092, 2.421, 16.474], [-14.67, 4.646, 16.552], [-16.231, 2.388, 16.458], [-17.912, 4.459, 16.206], [-19.64, 2.216, 16.238], [-4.873, 4.263, 16.476], [-4.76, 2.156, 18.879], [-6.456, 4.344, 18.903], [-8.155, 2.168, 18.857], [-9.767, 4.44, 18.755], [-11.352, 2.251, 18.764], [-12.976, 4.527, 18.878], [-14.672, 2.339, 18.901], [-16.37, 4.515, 18.857], [-17.983, 2.244, 18.755], [-19.568, 4.433, 18.765], [-6.457, 2.231, 21.285], [-8.1, 4.458, 21.285], [-9.744, 2.231, 21.285], [-11.387, 4.458, 21.285], [-13.03, 2.231, 21.285], [-14.674, 4.458, 21.285], [-16.317, 2.231, 21.285], [-17.961, 4.458, 21.285], [-19.604, 2.231, 21.285], [-4.814, 4.458, 21.285], [-4.814, 2.231, 23.616], [-6.457, 4.458, 23.616], [-8.1, 2.231, 23.616], [-9.744, 4.458, 23.616], [-11.387, 2.231, 23.616], [-13.03, 4.458, 23.616], [-14.674, 2.231, 23.616], [-16.317, 4.458, 23.616], [-17.961, 2.231, 23.616], [-19.604, 4.458, 23.616]]}, "structure_relaxed_by_DFT": {"cell_angstrom": [[0.0, 4.453, 0.0], [-16.434, 0.0, 0.0], [0.0, 0.0, 29.116]], "elements": ["O", "O", "O", "O", "O", "O", "Os", "Os", "Os", "Os", "Os", "Os", "O", "O", "O", "O", "O", "O", "O", "O", "O", "O", "O", "O", "Os", "Os", "Os", "Os", "Os", "Os", "O", "O", "O", "O", "O", "O", "O", "O", "O", "O", "O", "O", "Os", "Os", "Os", "Os", "Os", "Os", "O", "O", "O", "O", "O", "O", "O", "O", "O", "O", "O", "O", "Os", "Os", "Os", "Os", "Os", "Os", "O", "O", "O", "O", "O", "O", "Nb", "Nb", "Nb", "Nb", "Nb", "Nb", "Nb", "Nb", "Nb", "Nb", "Nb", "Nb", "Nb", "Nb", "Nb", "Nb", "Nb", "Nb", "Nb", "Nb", "Nb", "Nb", "Nb", "Nb", "Nb", "Nb", "Nb", "Nb", "Nb", "Nb", "Nb", "Nb", "Nb", "Nb", "Nb", "Nb", "Nb", "Nb", "Nb", "Nb"], "positions_angstrom": [[-4.858, 3.128, 5.5], [-10.336, 3.128, 5.5], [-15.814, 3.128, 5.5], [-2.119, 3.552, 5.5], [-7.597, 3.552, 5.5], [-13.075, 3.552, 5.5], [-3.634, 4.35, 6.219], [-9.112, 4.35, 6.219], [-14.59, 4.35, 6.219], [-0.895, 2.33, 6.219], [-6.373, 2.33, 6.219], [-11.851, 2.33, 6.219], [-2.558, 1.344, 7.008], [-8.036, 1.344, 7.008], [-13.515, 1.344, 7.008], [-5.298, 0.883, 7.008], [-10.776, 0.883, 7.008], [-16.254, 0.883, 7.008], [-1.22, 3.073, 8.004], [-6.698, 3.073, 8.004], [-12.176, 3.073, 8.004], [-3.959, 3.607, 8.004], [-9.437, 3.607, 8.004], [-14.915, 3.607, 8.004], [-0.093, 0.011, 8.779], [-5.571, 0.011, 8.779], [-11.049, 0.011, 8.779], [-2.832, 2.216, 8.779], [-8.31, 2.216, 8.779], [-13.788, 2.216, 8.779], [-4.458, 1.373, 9.588], [-9.936, 1.373, 9.588], [-15.414, 1.373, 9.588], [-1.719, 0.854, 9.588], [-7.197, 0.854, 9.588], [-12.675, 0.854, 9.588], [-3.063, 3.089, 10.567], [-8.536, 3.104, 10.571], [-14.016, 3.087, 10.574], [-0.319, 3.576, 10.571], [-5.799, 3.594, 10.574], [-11.28, 3.591, 10.567], [-1.934, 4.445, 11.382], [-7.408, 4.476, 11.39], [-12.891, 4.453, 11.384], [-4.674, 2.227, 11.384], [-10.15, 2.236, 11.382], [-15.625, 2.204, 11.39], [-0.776, 1.319, 12.156], [-6.27, 1.358, 12.218], [-11.758, 1.352, 12.148], [-3.54, 0.875, 12.148], [-8.993, 0.909, 12.155], [-14.486, 0.87, 12.218], [-4.88, 3.155, 13.12], [-10.39, 3.165, 13.139], [-15.864, 3.052, 13.162], [-2.174, 3.516, 13.139], [-7.647, 3.629, 13.163], [-13.097, 3.526, 13.121], [-3.685, -0.135, 14.071], [-9.187, -0.079, 14.08], [-14.63, -0.262, 14.067], [-0.971, 2.307, 14.08], [-6.413, 2.49, 14.068], [-11.901, 2.363, 14.07], [-2.422, 1.183, 14.684], [-8.023, 1.421, 14.962], [-13.214, 0.96, 14.953], [-4.997, 1.269, 14.953], [-10.639, 1.045, 14.684], [-16.24, 0.808, 14.962], [-6.521, 2.007, 16.522], [-8.096, 4.26, 16.442], [-9.726, 2.197, 16.23], [-11.497, 4.478, 16.256], [-13.142, 2.448, 16.426], [-14.738, 4.676, 16.521], [-16.313, 2.423, 16.441], [-17.943, 4.486, 16.23], [-19.713, 2.204, 16.256], [-4.924, 4.234, 16.426], [-4.82, 2.132, 18.837], [-6.498, 4.318, 18.832], [-8.187, 2.14, 18.835], [-9.812, 4.409, 18.743], [-11.402, 2.276, 18.746], [-13.037, 4.55, 18.837], [-14.715, 2.364, 18.831], [-16.404, 4.543, 18.835], [-18.028, 2.273, 18.743], [-19.618, 4.406, 18.746], [-6.495, 2.228, 21.212], [-8.138, 4.454, 21.212], [-9.782, 2.228, 21.212], [-11.425, 4.454, 21.212], [-13.068, 2.228, 21.212], [-14.712, 4.454, 21.212], [-16.355, 2.228, 21.212], [-17.999, 4.454, 21.212], [-19.642, 2.228, 21.212], [-4.851, 4.454, 21.212], [-4.851, 2.228, 23.542], [-6.495, 4.454, 23.542], [-8.138, 2.228, 23.542], [-9.782, 4.454, 23.542], [-11.425, 2.228, 23.542], [-13.068, 4.454, 23.542], [-14.712, 2.228, 23.542], [-16.355, 4.454, 23.542], [-17.999, 2.228, 23.542], [-19.642, 4.454, 23.542]]}, "notes_on_the_results": {"warnings": ["The ceramic's top, from which the height is taken, is at its highest O, and 0.29 Å above the bare face's. Of the atoms in its outer 1 Å, 4 of 6 O have risen by 0.29 Å and 6 of 6 Os have risen by 0.12 to 0.13 Å. The rest have kept their heights within 0.1 Å.", "The ceramic itself would cleave for less than the work of adhesion, at 3.93 J/m².", "By PET-MAD's energies of known phases, these two would react, by 1.29 eV an atom. This is their contact before any new phase has grown."]}, "run_times": ["search of a film's placings with PET-MAD (112 atoms): 74 s on 16 vCPUs (AMD EPYC).", "r²SCAN+rVV10 relaxation of a slab, 5 runs (40 to 112 atoms): 39 to 1,174 s each on 16 vCPUs (Intel Xeon)."]}